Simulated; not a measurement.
{"material": "amorphous Hf₀.₈Sc₀.₂O₁.₉ on 4H-SiC", "family": "amorphous insulators on GaN and silicon carbide", "design": {"channel": "4H-SiC", "host": "Hf", "guest": "Sc", "share": 0.2, "nitrogen": 0}, "what": "one periodic stack of amorphous Hf₀.₈Sc₀.₂O₁.₉ and 4H-SiC(0001), with two interfaces", "formula": "Hf24Sc6C120H24O69Si120", "method": "Quenched from the melt with the learned potential PET-MAD, and partly relaxed in r²SCAN with the channel's inner planes held. The barriers use this stack's line-up, HSE06 edges for the channel, and dielectric-dependent PBE0 edges for the vibrating glass. The channel is two mirrored halves, whose backs are capped with hydrogen and face each other across a gap.", "check_against_measurements": {"summary": "Barriers for holes were compared with 18 photoemission values from three groups, mostly of simple oxides on GaN. A change of insulator within one group's values was 0.63 eV off, against 1.03 eV for predicting no change, but among the metal oxides alone it was hardly better than predicting no change. Barriers for electrons failed the same check (1.6 eV off, no better than no change), and oxynitrides, the interface's own dipole and the other properties are unchecked.", "properties": {"barrier for holes": {"bar": "missed, with an error in a change of 0.63 eV, where 0.5 was allowed and predicting no change gives 1.03", "least_change_taken_as_resolved": "0.65 eV"}}, "failed": {"barrier for electrons": "an error in a change of 1.63 eV, against a bar of 0.50 and 1.60 for predicting no change"}}, "known_limit": "Against 12 measured cases on GaN and SiC, ten of this method's conduction edges were within about 0.8 eV, as often high as low. MgO's was about 3 eV too low, and that of an oxide of Al and Ti 1.5 eV too high. So a change in the barrier for electrons between insulators was no better than predicting none.", "caveats": ["By our own rule, a cell is partly crystallised if its cations' strongest Bragg peak is over half a perfect crystal's. Glassy ones have 0.15 to 0.4 of it, and some lie between.", "The hybrid's gaps of these glasses can miss those of real films by about 2 eV either way. Silica's is 9.9 eV against a measured 8.9 (Afanas'ev and Stesmans, 2000), and MgO's barriers on GaN are 2.3 eV for holes and 0.1 for electrons, against a measured 1.2 and 2.8 (Supardan and colleagues, 2019)."], "against_photoemission": "This very pair wasn't compared. In the check's HfO₂ on 4H-SiC, the insulator's conduction edge over the channel's valence edge is 0.23 eV above one group's measured value, and the barrier for holes is 0.57 eV above one group's measured value. This design may miss by another amount.", "quench_ps": 13.8, "partly_crystallised": false, "strongest_bragg_peak_of_the_cations": 0.355, "barriers_ev": {"electrons": 1.178, "holes": 1.919}, "r2scan_gap_at_one_k_point_ev": 1.688, "largest_force_left_ev_angstrom": 0.029, "structure_from_learned_potential": {"lattice_angstrom": [[9.228, 5.328, 0.0], [-9.228, 5.328, 0.0], [0.0, 0.0, 43.885]], "sites_fractional": [["Si", 0.0011, 0.5031, 0.6262], ["Si", 0.1666, 0.833, 0.6252], ["Si", 0.9994, 0.0008, 0.6159], ["Si", 0.1648, 0.3349, 0.6243], ["Si", 0.3336, 0.6667, 0.625], ["Si", 0.3352, 0.169, 0.6253], ["Si", 0.5004, 0.5032, 0.6243], ["Si", 0.6677, 0.8339, 0.6231], ["Si", 0.5003, 0.0001, 0.6259], ["Si", 0.6646, 0.3351, 0.6259], ["Si", 0.8287, 0.6656, 0.6245], ["Si", 0.8316, 0.1684, 0.6251], ["C", 0.1667, 0.6675, 0.6104], ["C", 0.3332, 0.0009, 0.6115], ["C", 0.1673, 0.1677, 0.6102], ["C", 0.3333, 0.5, 0.6099], ["C", 0.5004, 0.8339, 0.6103], ["C", 0.4997, 0.3355, 0.6103], ["C", 0.6661, 0.6674, 0.6095], ["C", 0.8332, 0.0025, 0.6093], ["C", 0.6652, 0.1684, 0.6107], ["C", 0.8336, 0.5014, 0.6112], ["C", 0.998, 0.8322, 0.6101], ["C", 0.998, 0.3351, 0.6107], ["Si", 0.1668, 0.6665, 0.5675], ["Si", 0.334, 0.0002, 0.5678], ["Si", 0.1676, 0.1676, 0.5663], ["Si", 0.3334, 0.5003, 0.5672], ["Si", 0.4994, 0.8332, 0.5673], ["Si", 0.5003, 0.3337, 0.5674], ["Si", 0.6659, 0.666, 0.5667], ["Si", 0.8327, 0.0007, 0.566], ["Si", 0.6662, 0.1674, 0.5677], ["Si", 0.8332, 0.4997, 0.5677], ["Si", 0.9995, 0.8321, 0.5663], ["Si", 0.9994, 0.3345, 0.5676], ["C", 0.1667, 0.5, 0.5529], ["C", 0.3333, 0.8333, 0.5529], ["C", 0.1667, 1.0, 0.5529], ["C", 0.3333, 0.3333, 0.5529], ["C", 0.5, 0.6667, 0.5529], ["C", 0.5, 0.1667, 0.5529], ["C", 0.6667, 0.5, 0.5529], ["C", 0.8333, 0.8333, 0.5529], ["C", 0.6667, 1.0, 0.5529], ["C", 0.8333, 0.3333, 0.5529], ["C", 0.0, 0.6667, 0.5529], ["C", 0.0, 0.1667, 0.5529], ["Si", 0.1667, 0.5, 0.5097], ["Si", 0.3333, 0.8333, 0.5097], ["Si", 0.1667, 1.0, 0.5097], ["Si", 0.3333, 0.3333, 0.5097], ["Si", 0.5, 0.6667, 0.5097], ["Si", 0.5, 0.1667, 0.5097], ["Si", 0.6667, 0.5, 0.5097], ["Si", 0.8333, 0.8333, 0.5097], ["Si", 0.6667, 1.0, 0.5097], ["Si", 0.8333, 0.3333, 0.5097], ["Si", 0.0, 0.6667, 0.5097], ["Si", 0.0, 0.1667, 0.5097], ["C", 0.1667, 0.6667, 0.4953], ["C", 0.3333, 0.0, 0.4953], ["C", 0.1667, 0.1667, 0.4953], ["C", 0.3333, 0.5, 0.4953], ["C", 0.5, 0.8333, 0.4953], ["C", 0.5, 0.3333, 0.4953], ["C", 0.6667, 0.6667, 0.4953], ["C", 0.8333, 0.0, 0.4953], ["C", 0.6667, 0.1667, 0.4953], ["C", 0.8333, 0.5, 0.4953], ["C", 0.0, 0.8333, 0.4953], ["C", 0.0, 0.3333, 0.4953], ["Si", 0.1667, 0.6667, 0.4523], ["Si", 0.3333, 0.0, 0.4523], ["Si", 0.1667, 0.1667, 0.4523], ["Si", 0.3333, 0.5, 0.4523], ["Si", 0.5, 0.8333, 0.4523], ["Si", 0.5, 0.3333, 0.4523], ["Si", 0.6667, 0.6667, 0.4523], ["Si", 0.8333, 0.0, 0.4523], ["Si", 0.6667, 0.1667, 0.4523], ["Si", 0.8333, 0.5, 0.4523], ["Si", 0.0, 0.8333, 0.4523], ["Si", 0.0, 0.3333, 0.4523], ["C", 1.0, 0.5, 0.4381], ["C", 0.1667, 0.8333, 0.4381], ["C", 0.0, 0.0, 0.4381], ["C", 0.1667, 0.3333, 0.4381], ["C", 0.3333, 0.6667, 0.4381], ["C", 0.3333, 0.1667, 0.4381], ["C", 0.5, 0.5, 0.4381], ["C", 0.6667, 0.8333, 0.4381], ["C", 0.5, 1.0, 0.4381], ["C", 0.6667, 0.3333, 0.4381], ["C", 0.8333, 0.6667, 0.4381], ["C", 0.8333, 0.1667, 0.4381], ["Si", 1.0, 0.5, 0.395], ["Si", 0.1667, 0.8333, 0.395], ["Si", 0.0, 0.0, 0.395], ["Si", 0.1667, 0.3333, 0.395], ["Si", 0.3333, 0.6667, 0.395], ["Si", 0.3333, 0.1667, 0.395], ["Si", 0.5, 0.5, 0.395], ["Si", 0.6667, 0.8333, 0.395], ["Si", 0.5, 1.0, 0.395], ["Si", 0.6667, 0.3333, 0.395], ["Si", 0.8333, 0.6667, 0.395], ["Si", 0.8333, 0.1667, 0.395], ["C", 0.1667, 0.6667, 0.3806], ["C", 0.3333, 0.0, 0.3806], ["C", 0.1667, 0.1667, 0.3806], ["C", 0.3333, 0.5, 0.3806], ["C", 0.5, 0.8333, 0.3806], ["C", 0.5, 0.3333, 0.3806], ["C", 0.6667, 0.6667, 0.3806], ["C", 0.8333, 0.0, 0.3806], ["C", 0.6667, 0.1667, 0.3806], ["C", 0.8333, 0.5, 0.3806], ["C", 0.0, 0.8333, 0.3806], ["C", 0.0, 0.3333, 0.3806], ["H", 0.1667, 0.6667, 0.3562], ["H", 0.3333, 0.0, 0.3562], ["H", 0.1667, 0.1667, 0.3562], ["H", 0.3333, 0.5, 0.3562], ["H", 0.5, 0.8333, 0.3562], ["H", 0.5, 0.3333, 0.3562], ["H", 0.6667, 0.6667, 0.3562], ["H", 0.8333, 0.0, 0.3562], ["H", 0.6667, 0.1667, 0.3562], ["H", 0.8333, 0.5, 0.3562], ["H", 0.0, 0.8333, 0.3562], ["H", 0.0, 0.3333, 0.3562], ["Si", 0.9981, 0.4997, 0.0003], ["Si", 0.1673, 0.8306, 0.001], ["Si", 0.0032, 0.9976, 0.0003], ["Si", 0.1695, 0.3356, 0.9995], ["Si", 0.3356, 0.6677, 0.9992], ["Si", 0.3313, 0.1611, 0.9982], ["Si", 0.5018, 0.5055, 0.9992], ["Si", 0.6706, 0.838, 0.0011], ["Si", 0.501, 0.0001, 0.0003], ["Si", 0.6673, 0.3373, 0.9995], ["Si", 0.8335, 0.6677, 0.9987], ["Si", 0.8381, 0.169, 0.9999], ["C", 0.1675, 0.6644, 0.0141], ["C", 0.334, 0.9993, 0.0147], ["C", 0.1684, 0.167, 0.0131], ["C", 0.3347, 0.501, 0.0139], ["C", 0.5019, 0.8343, 0.0145], ["C", 0.498, 0.3336, 0.0127], ["C", 0.6686, 0.6694, 0.0142], ["C", 0.8377, 0.0027, 0.0143], ["C", 0.6703, 0.1702, 0.0133], ["C", 0.8327, 0.5017, 0.0141], ["C", 0.9998, 0.8313, 0.0145], ["C", 0.0021, 0.3343, 0.0144], ["Si", 0.167, 0.6661, 0.0572], ["Si", 0.3335, 0.0002, 0.0574], ["Si", 0.1673, 0.1668, 0.0569], ["Si", 0.3336, 0.5002, 0.0571], ["Si", 0.4999, 0.8332, 0.0574], ["Si", 0.4993, 0.3332, 0.0566], ["Si", 0.667, 0.6671, 0.0572], ["Si", 0.8342, 0.0006, 0.0575], ["Si", 0.6676, 0.1677, 0.057], ["Si", 0.833, 0.5004, 0.0572], ["Si", 0.9995, 0.8328, 0.0574], ["Si", 0.0004, 0.3335, 0.0573], ["C", 0.1667, 0.5, 0.0716], ["C", 0.3333, 0.8333, 0.0716], ["C", 0.1667, 1.0, 0.0716], ["C", 0.3333, 0.3333, 0.0716], ["C", 0.5, 0.6667, 0.0716], ["C", 0.5, 0.1667, 0.0716], ["C", 0.6667, 0.5, 0.0716], ["C", 0.8333, 0.8333, 0.0716], ["C", 0.6667, 1.0, 0.0716], ["C", 0.8333, 0.3333, 0.0716], ["C", 0.0, 0.6667, 0.0716], ["C", 0.0, 0.1667, 0.0716], ["Si", 0.1667, 0.5, 0.1147], ["Si", 0.3333, 0.8333, 0.1147], ["Si", 0.1667, 1.0, 0.1147], ["Si", 0.3333, 0.3333, 0.1147], ["Si", 0.5, 0.6667, 0.1147], ["Si", 0.5, 0.1667, 0.1147], ["Si", 0.6667, 0.5, 0.1147], ["Si", 0.8333, 0.8333, 0.1147], ["Si", 0.6667, 1.0, 0.1147], ["Si", 0.8333, 0.3333, 0.1147], ["Si", 0.0, 0.6667, 0.1147], ["Si", 0.0, 0.1667, 0.1147], ["C", 0.1667, 0.6667, 0.1291], ["C", 0.3333, 0.0, 0.1291], ["C", 0.1667, 0.1667, 0.1291], ["C", 0.3333, 0.5, 0.1291], ["C", 0.5, 0.8333, 0.1291], ["C", 0.5, 0.3333, 0.1291], ["C", 0.6667, 0.6667, 0.1291], ["C", 0.8333, 0.0, 0.1291], ["C", 0.6667, 0.1667, 0.1291], ["C", 0.8333, 0.5, 0.1291], ["C", 0.0, 0.8333, 0.1291], ["C", 0.0, 0.3333, 0.1291], ["Si", 0.1667, 0.6667, 0.1721], ["Si", 0.3333, 0.0, 0.1721], ["Si", 0.1667, 0.1667, 0.1721], ["Si", 0.3333, 0.5, 0.1721], ["Si", 0.5, 0.8333, 0.1721], ["Si", 0.5, 0.3333, 0.1721], ["Si", 0.6667, 0.6667, 0.1721], ["Si", 0.8333, 0.0, 0.1721], ["Si", 0.6667, 0.1667, 0.1721], ["Si", 0.8333, 0.5, 0.1721], ["Si", 0.0, 0.8333, 0.1721], ["Si", 0.0, 0.3333, 0.1721], ["C", 1.0, 0.5, 0.1863], ["C", 0.1667, 0.8333, 0.1863], ["C", 0.0, 0.0, 0.1863], ["C", 0.1667, 0.3333, 0.1863], ["C", 0.3333, 0.6667, 0.1863], ["C", 0.3333, 0.1667, 0.1863], ["C", 0.5, 0.5, 0.1863], ["C", 0.6667, 0.8333, 0.1863], ["C", 0.5, 1.0, 0.1863], ["C", 0.6667, 0.3333, 0.1863], ["C", 0.8333, 0.6667, 0.1863], ["C", 0.8333, 0.1667, 0.1863], ["Si", 1.0, 0.5, 0.2295], ["Si", 0.1667, 0.8333, 0.2295], ["Si", 0.0, 0.0, 0.2295], ["Si", 0.1667, 0.3333, 0.2295], ["Si", 0.3333, 0.6667, 0.2295], ["Si", 0.3333, 0.1667, 0.2295], ["Si", 0.5, 0.5, 0.2295], ["Si", 0.6667, 0.8333, 0.2295], ["Si", 0.5, 1.0, 0.2295], ["Si", 0.6667, 0.3333, 0.2295], ["Si", 0.8333, 0.6667, 0.2295], ["Si", 0.8333, 0.1667, 0.2295], ["C", 0.1667, 0.6667, 0.2439], ["C", 0.3333, 0.0, 0.2439], ["C", 0.1667, 0.1667, 0.2439], ["C", 0.3333, 0.5, 0.2439], ["C", 0.5, 0.8333, 0.2439], ["C", 0.5, 0.3333, 0.2439], ["C", 0.6667, 0.6667, 0.2439], ["C", 0.8333, 0.0, 0.2439], ["C", 0.6667, 0.1667, 0.2439], ["C", 0.8333, 0.5, 0.2439], ["C", 0.0, 0.8333, 0.2439], ["C", 0.0, 0.3333, 0.2439], ["H", 0.1667, 0.6667, 0.2682], ["H", 0.3333, 0.0, 0.2682], ["H", 0.1667, 0.1667, 0.2682], ["H", 0.3333, 0.5, 0.2682], ["H", 0.5, 0.8333, 0.2682], ["H", 0.5, 0.3333, 0.2682], ["H", 0.6667, 0.6667, 0.2682], ["H", 0.8333, 0.0, 0.2682], ["H", 0.6667, 0.1667, 0.2682], ["H", 0.8333, 0.5, 0.2682], ["H", 0.0, 0.8333, 0.2682], ["H", 0.0, 0.3333, 0.2682], ["O", 0.0084, 0.5109, 0.6642], ["O", 0.8793, 0.9702, 0.7693], ["O", 0.131, 0.2953, 0.8491], ["Hf", 0.5158, 0.727, 0.9334], ["Sc", 0.7593, 0.3357, 0.7018], ["Hf", 0.6757, 0.7004, 0.6956], ["O", 0.4554, 0.2001, 0.7911], ["O", 0.5379, 0.2629, 0.7194], ["O", 0.3372, 0.0207, 0.9076], ["O", 0.4139, 0.6328, 0.8452], ["O", 0.9609, 0.1905, 0.9054], ["O", 0.4077, 0.3959, 0.776], ["O", 0.2963, 0.3758, 0.7156], ["O", 0.6174, 0.1086, 0.9063], ["O", 0.1693, 0.0224, 0.7817], ["O", 0.7886, 0.5169, 0.895], ["Hf", 0.4418, 0.3444, 0.6923], ["Hf", 0.5183, 0.5616, 0.8105], ["O", 0.6553, 0.3441, 0.9612], ["O", 0.3516, 0.6716, 0.9622], ["O", 0.5696, 0.6095, 0.9054], ["Hf", 0.1517, 0.8674, 0.8163], ["O", 0.8194, 0.6574, 0.9614], ["Hf", 0.6292, 0.1856, 0.8115], ["O", 0.1663, 0.3429, 0.9618], ["Hf", 0.4651, 0.9735, 0.8782], ["Sc", 0.1862, 0.4949, 0.6858], ["O", 0.5272, 0.1716, 0.8517], ["Hf", 0.992, 0.705, 0.6927], ["O", 0.4242, 0.3644, 0.8364], ["Sc", 0.7688, 0.9839, 0.8029], ["O", 0.3368, 0.187, 0.6619], ["O", 0.0935, 0.5252, 0.8456], ["O", 0.5246, 0.3294, 0.908], ["Hf", 0.998, 0.8964, 0.7534], ["Sc", 0.2308, 0.4995, 0.8687], ["O", 0.761, 0.404, 0.8377], ["O", 0.7342, 0.159, 0.7177], ["Hf", 0.024, 0.3596, 0.9369], ["O", 0.9832, 0.6984, 0.8379], ["O", 0.8289, 0.1925, 0.8156], ["Hf", 0.6654, 0.5178, 0.9324], ["O", 0.6585, 0.3416, 0.6629], ["O", 0.844, 0.9492, 0.8466], ["Hf", 0.4244, 0.8029, 0.8115], ["Hf", 0.6313, 0.7761, 0.8648], ["O", 0.8797, 0.8023, 0.7132], ["O", 0.4371, 0.7775, 0.8973], ["Hf", 0.5094, 0.1585, 0.9353], ["O", 0.0042, 0.9868, 0.9625], ["O", 0.8255, 0.6721, 0.6619], ["O", 0.3238, 0.1372, 0.9608], ["O", 0.508, 0.9941, 0.6628], ["Hf", 0.5714, 0.3679, 0.7591], ["O", 0.2533, 0.7955, 0.787], ["O", 0.8204, 0.149, 0.6615], ["O", 0.1003, 0.5022, 0.9029], ["O", 0.6864, 0.843, 0.6599], ["O", 0.5717, 0.9922, 0.7918], ["O", 0.593, 0.5209, 0.7212], ["O", 0.3708, 0.6129, 0.7854], ["O", 0.0051, 0.5013, 0.7867], ["Hf", 0.8672, 0.0129, 0.9333], ["Hf", 0.99, 0.5968, 0.8779], ["O", 0.141, 0.295, 0.7863], ["O", 0.1599, 0.824, 0.9644], ["O", 0.908, 0.5305, 0.72], ["Hf", 0.0218, 0.09, 0.8666], ["O", 0.6827, 0.8554, 0.9631], ["O", 0.1432, 0.8229, 0.6615], ["O", 0.516, 0.518, 0.6623], ["Hf", 0.596, 0.3894, 0.8647], ["Hf", 0.6593, 0.9978, 0.6899], ["O", 0.9804, 0.7427, 0.7809], ["O", 0.1862, 0.551, 0.7305], ["O", 0.6126, 0.8222, 0.7149], ["O", 0.5069, 0.008, 0.9636], ["O", 0.3109, 0.87, 0.8419], ["Sc", 0.0245, 0.3583, 0.8146], ["O", 0.1615, 0.0528, 0.8397], ["O", 0.6199, 0.7781, 0.8102], ["O", 0.7169, 0.8819, 0.9052], ["Hf", 0.8522, 0.5444, 0.8032], ["O", 0.5156, 0.5295, 0.9617], ["O", 0.1632, 0.3343, 0.6607], ["Sc", 0.1089, 0.6594, 0.7549], ["O", 0.7267, 0.3441, 0.7783], ["O", 0.328, 0.6551, 0.6618], ["Hf", 0.2743, 0.2132, 0.8062], ["O", 0.6816, 0.558, 0.7856], ["O", 0.0211, 0.9907, 0.9053], ["Hf", 0.2646, 0.4487, 0.7558], ["O", 0.8562, 0.1697, 0.9616], ["O", 0.6551, 0.603, 0.8482], ["O", 0.1215, 0.8197, 0.7273], ["O", 0.0836, 0.7684, 0.9014], ["Hf", 0.1496, 0.9335, 0.93], ["O", 0.9827, 0.4836, 0.9633], ["O", 0.5813, 0.9295, 0.8481]]}, "structure_after_r2scan": {"lattice_angstrom": [[9.228, 5.328, 0.0], [-9.228, 5.328, 0.0], [0.0, 0.0, 43.885]], "sites_fractional": [["Si", 0.0008, 0.5027, 0.6254], ["Si", 0.1662, 0.8325, 0.6253], ["Si", 0.9997, 0.0009, 0.6164], ["Si", 0.165, 0.3348, 0.6248], ["Si", 0.3333, 0.6666, 0.6251], ["Si", 0.3348, 0.168, 0.6255], ["Si", 0.5005, 0.5027, 0.6248], ["Si", 0.6685, 0.8335, 0.6233], ["Si", 0.5002, 0.9994, 0.6261], ["Si", 0.6641, 0.3345, 0.6258], ["Si", 0.8292, 0.6653, 0.6245], ["Si", 0.8311, 0.169, 0.6254], ["C", 0.167, 0.6677, 0.6102], ["C", 0.3331, 0.0, 0.6116], ["C", 0.1674, 0.1679, 0.6104], ["C", 0.3334, 0.4999, 0.6103], ["C", 0.5008, 0.8336, 0.6106], ["C", 0.4993, 0.3352, 0.6104], ["C", 0.6661, 0.667, 0.6097], ["C", 0.8335, 0.003, 0.6096], ["C", 0.6648, 0.1678, 0.6108], ["C", 0.8332, 0.5009, 0.611], ["C", 0.9982, 0.8325, 0.6101], ["C", 0.9982, 0.3344, 0.6107], ["Si", 0.1671, 0.6667, 0.5675], ["Si", 0.3341, 0.9999, 0.5679], ["Si", 0.1675, 0.1676, 0.5665], ["Si", 0.3334, 0.5002, 0.5675], ["Si", 0.4995, 0.8329, 0.5675], ["Si", 0.5002, 0.3336, 0.5675], ["Si", 0.6658, 0.6658, 0.567], ["Si", 0.8329, 0.0008, 0.5662], ["Si", 0.6661, 0.1673, 0.5678], ["Si", 0.833, 0.4995, 0.5677], ["Si", 0.9996, 0.8324, 0.5664], ["Si", 0.9993, 0.3341, 0.5676], ["C", 0.1667, 0.5, 0.5529], ["C", 0.3333, 0.8333, 0.5529], ["C", 0.1667, 1.0, 0.5529], ["C", 0.3333, 0.3333, 0.5529], ["C", 0.5, 0.6667, 0.5529], ["C", 0.5, 0.1667, 0.5529], ["C", 0.6667, 0.5, 0.5529], ["C", 0.8333, 0.8333, 0.5529], ["C", 0.6667, 1.0, 0.5529], ["C", 0.8333, 0.3333, 0.5529], ["C", 0.0, 0.6667, 0.5529], ["C", 0.0, 0.1667, 0.5529], ["Si", 0.1667, 0.5, 0.5097], ["Si", 0.3333, 0.8333, 0.5097], ["Si", 0.1667, 1.0, 0.5097], ["Si", 0.3333, 0.3333, 0.5097], ["Si", 0.5, 0.6667, 0.5097], ["Si", 0.5, 0.1667, 0.5097], ["Si", 0.6667, 0.5, 0.5097], ["Si", 0.8333, 0.8333, 0.5097], ["Si", 0.6667, 1.0, 0.5097], ["Si", 0.8333, 0.3333, 0.5097], ["Si", 0.0, 0.6667, 0.5097], ["Si", 0.0, 0.1667, 0.5097], ["C", 0.1667, 0.6667, 0.4953], ["C", 0.3333, 0.0, 0.4953], ["C", 0.1667, 0.1667, 0.4953], ["C", 0.3333, 0.5, 0.4953], ["C", 0.5, 0.8333, 0.4953], ["C", 0.5, 0.3333, 0.4953], ["C", 0.6667, 0.6667, 0.4953], ["C", 0.8333, 0.0, 0.4953], ["C", 0.6667, 0.1667, 0.4953], ["C", 0.8333, 0.5, 0.4953], ["C", 0.0, 0.8333, 0.4953], ["C", 0.0, 0.3333, 0.4953], ["Si", 0.1667, 0.6667, 0.4523], ["Si", 0.3333, 0.0, 0.4523], ["Si", 0.1667, 0.1667, 0.4523], ["Si", 0.3333, 0.5, 0.4523], ["Si", 0.5, 0.8333, 0.4523], ["Si", 0.5, 0.3333, 0.4523], ["Si", 0.6667, 0.6667, 0.4523], ["Si", 0.8333, 0.0, 0.4523], ["Si", 0.6667, 0.1667, 0.4523], ["Si", 0.8333, 0.5, 0.4523], ["Si", 0.0, 0.8333, 0.4523], ["Si", 0.0, 0.3333, 0.4523], ["C", 1.0, 0.5, 0.4381], ["C", 0.1667, 0.8333, 0.4381], ["C", 0.0, 0.0, 0.4381], ["C", 0.1667, 0.3333, 0.4381], ["C", 0.3333, 0.6667, 0.4381], ["C", 0.3333, 0.1667, 0.4381], ["C", 0.5, 0.5, 0.4381], ["C", 0.6667, 0.8333, 0.4381], ["C", 0.5, 1.0, 0.4381], ["C", 0.6667, 0.3333, 0.4381], ["C", 0.8333, 0.6667, 0.4381], ["C", 0.8333, 0.1667, 0.4381], ["Si", 1.0, 0.5, 0.395], ["Si", 0.1667, 0.8333, 0.395], ["Si", 0.0, 0.0, 0.395], ["Si", 0.1667, 0.3333, 0.395], ["Si", 0.3333, 0.6667, 0.395], ["Si", 0.3333, 0.1667, 0.395], ["Si", 0.5, 0.5, 0.395], ["Si", 0.6667, 0.8333, 0.395], ["Si", 0.5, 1.0, 0.395], ["Si", 0.6667, 0.3333, 0.395], ["Si", 0.8333, 0.6667, 0.395], ["Si", 0.8333, 0.1667, 0.395], ["C", 0.1667, 0.6667, 0.3806], ["C", 0.3333, 0.0, 0.3806], ["C", 0.1667, 0.1667, 0.3806], ["C", 0.3333, 0.5, 0.3806], ["C", 0.5, 0.8333, 0.3806], ["C", 0.5, 0.3333, 0.3806], ["C", 0.6667, 0.6667, 0.3806], ["C", 0.8333, 0.0, 0.3806], ["C", 0.6667, 0.1667, 0.3806], ["C", 0.8333, 0.5, 0.3806], ["C", 0.0, 0.8333, 0.3806], ["C", 0.0, 0.3333, 0.3806], ["H", 0.1667, 0.6667, 0.3562], ["H", 0.3333, 0.0, 0.3562], ["H", 0.1667, 0.1667, 0.3562], ["H", 0.3333, 0.5, 0.3562], ["H", 0.5, 0.8333, 0.3562], ["H", 0.5, 0.3333, 0.3562], ["H", 0.6667, 0.6667, 0.3562], ["H", 0.8333, 0.0, 0.3562], ["H", 0.6667, 0.1667, 0.3562], ["H", 0.8333, 0.5, 0.3562], ["H", 0.0, 0.8333, 0.3562], ["H", 0.0, 0.3333, 0.3562], ["Si", 0.997, 0.4973, 0.0003], ["Si", 0.1661, 0.8287, 0.0011], ["Si", 0.0016, 0.9956, 0.0004], ["Si", 0.1685, 0.334, 0.9997], ["Si", 0.335, 0.6662, 0.9995], ["Si", 0.3299, 0.1591, 0.9983], ["Si", 0.5006, 0.5032, 0.9992], ["Si", 0.6687, 0.8358, 0.0013], ["Si", 0.4995, 0.9982, 0.0007], ["Si", 0.6656, 0.3344, 0.9997], ["Si", 0.8322, 0.6653, 0.999], ["Si", 0.8364, 0.1662, 0.0002], ["C", 0.1665, 0.6626, 0.0141], ["C", 0.3326, 0.9974, 0.0149], ["C", 0.1671, 0.1655, 0.0131], ["C", 0.334, 0.4992, 0.014], ["C", 0.5008, 0.8329, 0.0147], ["C", 0.497, 0.3318, 0.0127], ["C", 0.6675, 0.6677, 0.0142], ["C", 0.8363, 0.0004, 0.0144], ["C", 0.6691, 0.1682, 0.0135], ["C", 0.8316, 0.4994, 0.014], ["C", 0.9988, 0.8297, 0.0145], ["C", 0.001, 0.3323, 0.0145], ["Si", 0.1668, 0.6657, 0.0571], ["Si", 0.3331, 0.9997, 0.0574], ["Si", 0.167, 0.1665, 0.0568], ["Si", 0.3334, 0.4998, 0.0571], ["Si", 0.4997, 0.8329, 0.0574], ["Si", 0.4989, 0.3328, 0.0566], ["Si", 0.6668, 0.6667, 0.0572], ["Si", 0.834, 0.0002, 0.0575], ["Si", 0.6675, 0.1674, 0.057], ["Si", 0.8328, 0.5, 0.0571], ["Si", 0.9992, 0.8323, 0.0573], ["Si", 0.0002, 0.3331, 0.0573], ["C", 0.1667, 0.5, 0.0716], ["C", 0.3333, 0.8333, 0.0716], ["C", 0.1667, 1.0, 0.0716], ["C", 0.3333, 0.3333, 0.0716], ["C", 0.5, 0.6667, 0.0716], ["C", 0.5, 0.1667, 0.0716], ["C", 0.6667, 0.5, 0.0716], ["C", 0.8333, 0.8333, 0.0716], ["C", 0.6667, 1.0, 0.0716], ["C", 0.8333, 0.3333, 0.0716], ["C", 0.0, 0.6667, 0.0716], ["C", 0.0, 0.1667, 0.0716], ["Si", 0.1667, 0.5, 0.1147], ["Si", 0.3333, 0.8333, 0.1147], ["Si", 0.1667, 1.0, 0.1147], ["Si", 0.3333, 0.3333, 0.1147], ["Si", 0.5, 0.6667, 0.1147], ["Si", 0.5, 0.1667, 0.1147], ["Si", 0.6667, 0.5, 0.1147], ["Si", 0.8333, 0.8333, 0.1147], ["Si", 0.6667, 1.0, 0.1147], ["Si", 0.8333, 0.3333, 0.1147], ["Si", 0.0, 0.6667, 0.1147], ["Si", 0.0, 0.1667, 0.1147], ["C", 0.1667, 0.6667, 0.1291], ["C", 0.3333, 0.0, 0.1291], ["C", 0.1667, 0.1667, 0.1291], ["C", 0.3333, 0.5, 0.1291], ["C", 0.5, 0.8333, 0.1291], ["C", 0.5, 0.3333, 0.1291], ["C", 0.6667, 0.6667, 0.1291], ["C", 0.8333, 0.0, 0.1291], ["C", 0.6667, 0.1667, 0.1291], ["C", 0.8333, 0.5, 0.1291], ["C", 0.0, 0.8333, 0.1291], ["C", 0.0, 0.3333, 0.1291], ["Si", 0.1667, 0.6667, 0.1721], ["Si", 0.3333, 0.0, 0.1721], ["Si", 0.1667, 0.1667, 0.1721], ["Si", 0.3333, 0.5, 0.1721], ["Si", 0.5, 0.8333, 0.1721], ["Si", 0.5, 0.3333, 0.1721], ["Si", 0.6667, 0.6667, 0.1721], ["Si", 0.8333, 0.0, 0.1721], ["Si", 0.6667, 0.1667, 0.1721], ["Si", 0.8333, 0.5, 0.1721], ["Si", 0.0, 0.8333, 0.1721], ["Si", 0.0, 0.3333, 0.1721], ["C", 1.0, 0.5, 0.1863], ["C", 0.1667, 0.8333, 0.1863], ["C", 0.0, 0.0, 0.1863], ["C", 0.1667, 0.3333, 0.1863], ["C", 0.3333, 0.6667, 0.1863], ["C", 0.3333, 0.1667, 0.1863], ["C", 0.5, 0.5, 0.1863], ["C", 0.6667, 0.8333, 0.1863], ["C", 0.5, 1.0, 0.1863], ["C", 0.6667, 0.3333, 0.1863], ["C", 0.8333, 0.6667, 0.1863], ["C", 0.8333, 0.1667, 0.1863], ["Si", 1.0, 0.5, 0.2295], ["Si", 0.1667, 0.8333, 0.2295], ["Si", 0.0, 0.0, 0.2295], ["Si", 0.1667, 0.3333, 0.2295], ["Si", 0.3333, 0.6667, 0.2295], ["Si", 0.3333, 0.1667, 0.2295], ["Si", 0.5, 0.5, 0.2295], ["Si", 0.6667, 0.8333, 0.2295], ["Si", 0.5, 1.0, 0.2295], ["Si", 0.6667, 0.3333, 0.2295], ["Si", 0.8333, 0.6667, 0.2295], ["Si", 0.8333, 0.1667, 0.2295], ["C", 0.1667, 0.6667, 0.2439], ["C", 0.3333, 0.0, 0.2439], ["C", 0.1667, 0.1667, 0.2439], ["C", 0.3333, 0.5, 0.2439], ["C", 0.5, 0.8333, 0.2439], ["C", 0.5, 0.3333, 0.2439], ["C", 0.6667, 0.6667, 0.2439], ["C", 0.8333, 0.0, 0.2439], ["C", 0.6667, 0.1667, 0.2439], ["C", 0.8333, 0.5, 0.2439], ["C", 0.0, 0.8333, 0.2439], ["C", 0.0, 0.3333, 0.2439], ["H", 0.1667, 0.6667, 0.2682], ["H", 0.3333, 0.0, 0.2682], ["H", 0.1667, 0.1667, 0.2682], ["H", 0.3333, 0.5, 0.2682], ["H", 0.5, 0.8333, 0.2682], ["H", 0.5, 0.3333, 0.2682], ["H", 0.6667, 0.6667, 0.2682], ["H", 0.8333, 0.0, 0.2682], ["H", 0.6667, 0.1667, 0.2682], ["H", 0.8333, 0.5, 0.2682], ["H", 0.0, 0.8333, 0.2682], ["H", 0.0, 0.3333, 0.2682], ["O", 0.0062, 0.5086, 0.6634], ["O", 0.8887, 0.9574, 0.771], ["O", 0.134, 0.2923, 0.8513], ["Hf", 0.5144, 0.7191, 0.9337], ["Sc", 0.7684, 0.3227, 0.6996], ["Hf", 0.6782, 0.6946, 0.6958], ["O", 0.4643, 0.1917, 0.7914], ["O", 0.5548, 0.2606, 0.7191], ["O", 0.3333, 0.0106, 0.9077], ["O", 0.4193, 0.6235, 0.8457], ["O", 0.9604, 0.1824, 0.9058], ["O", 0.4151, 0.386, 0.7767], ["O", 0.3049, 0.3452, 0.7185], ["O", 0.6138, 0.0996, 0.907], ["O", 0.1794, 0.0121, 0.7816], ["O", 0.7887, 0.5067, 0.8958], ["Hf", 0.4543, 0.3377, 0.6921], ["Hf", 0.5229, 0.5516, 0.8108], ["O", 0.652, 0.3381, 0.9614], ["O", 0.3526, 0.6697, 0.9627], ["O", 0.5727, 0.6044, 0.9054], ["Hf", 0.1562, 0.8578, 0.8164], ["O", 0.8178, 0.6534, 0.9615], ["Hf", 0.6379, 0.1776, 0.812], ["O", 0.165, 0.3404, 0.9619], ["Hf", 0.4641, 0.9608, 0.8791], ["Sc", 0.1781, 0.4968, 0.6852], ["O", 0.5346, 0.163, 0.8519], ["Hf", 0.992, 0.6974, 0.6926], ["O", 0.4288, 0.3536, 0.8367], ["Sc", 0.7734, 0.9736, 0.8036], ["O", 0.3361, 0.1825, 0.662], ["O", 0.1031, 0.5246, 0.8455], ["O", 0.5229, 0.323, 0.9078], ["Hf", 0.0079, 0.8893, 0.7533], ["Sc", 0.2355, 0.4987, 0.8701], ["O", 0.7715, 0.3986, 0.8387], ["O", 0.7365, 0.1471, 0.7183], ["Hf", 0.0197, 0.3521, 0.9374], ["O", 0.9873, 0.6912, 0.8377], ["O", 0.8364, 0.1833, 0.8166], ["Hf", 0.6651, 0.511, 0.9328], ["O", 0.6567, 0.3405, 0.6629], ["O", 0.8464, 0.9401, 0.8475], ["Hf", 0.4275, 0.7906, 0.8121], ["Hf", 0.6363, 0.7652, 0.8652], ["O", 0.8827, 0.7938, 0.7137], ["O", 0.4243, 0.7621, 0.8983], ["Hf", 0.5039, 0.1512, 0.9353], ["O", 0.0008, 0.9831, 0.9626], ["O", 0.8259, 0.6692, 0.6619], ["O", 0.3227, 0.135, 0.9609], ["O", 0.5077, 0.992, 0.6631], ["Hf", 0.5789, 0.3582, 0.7595], ["O", 0.2567, 0.7826, 0.7875], ["O", 0.8173, 0.1554, 0.6622], ["O", 0.0937, 0.4924, 0.9028], ["O", 0.6909, 0.8438, 0.6602], ["O", 0.5766, 0.9823, 0.7934], ["O", 0.6001, 0.5171, 0.7211], ["O", 0.3726, 0.5981, 0.786], ["O", 0.0112, 0.4917, 0.787], ["Hf", 0.8626, 0.0058, 0.9334], ["Hf", 0.9889, 0.5863, 0.8779], ["O", 0.147, 0.2823, 0.7875], ["O", 0.1589, 0.8207, 0.9645], ["O", 0.9152, 0.5179, 0.7187], ["Hf", 0.0241, 0.084, 0.8671], ["O", 0.6795, 0.8517, 0.9633], ["O", 0.1417, 0.8197, 0.6616], ["O", 0.5161, 0.5155, 0.6628], ["Hf", 0.6001, 0.3789, 0.865], ["Hf", 0.6559, 0.9883, 0.6899], ["O", 0.9849, 0.732, 0.7803], ["O", 0.1945, 0.5373, 0.7307], ["O", 0.6121, 0.814, 0.7152], ["O", 0.5046, 0.0059, 0.9641], ["O", 0.3143, 0.8625, 0.8421], ["Sc", 0.033, 0.3516, 0.8156], ["O", 0.1632, 0.0449, 0.8397], ["O", 0.6245, 0.7684, 0.8106], ["O", 0.7091, 0.8749, 0.9057], ["Hf", 0.8585, 0.5361, 0.8034], ["O", 0.5141, 0.5254, 0.9616], ["O", 0.1627, 0.3362, 0.6615], ["Sc", 0.1163, 0.6479, 0.7549], ["O", 0.7347, 0.3358, 0.7787], ["O", 0.3261, 0.6556, 0.662], ["Hf", 0.2819, 0.2024, 0.8064], ["O", 0.6862, 0.5466, 0.7863], ["O", 0.0144, 0.9788, 0.9052], ["Hf", 0.2694, 0.4309, 0.756], ["O", 0.8543, 0.1648, 0.9619], ["O", 0.6597, 0.5924, 0.8485], ["O", 0.1253, 0.8062, 0.727], ["O", 0.0785, 0.7579, 0.9015], ["Hf", 0.1449, 0.924, 0.9297], ["O", 0.9807, 0.4779, 0.9634], ["O", 0.5808, 0.9146, 0.8496]]}, "definitions": "The barrier for holes is the channel's valence edge less the insulator's, and that for electrons is the insulator's conduction edge less the channel's. By our own rule, the glass's valence edge passes over one filled level for every 20 anions, which in oxides usually puts it 0.2 to 0.7 eV under the highest, and with nitrogen can put it further. Its conduction edge passes over up to as many empty levels that are spread over fewer than ten atoms.", "run_times": ["r²SCAN and HSE06 on the channel's crystal (8 atoms): 8 s on 16 vCPUs (Intel Xeon).", "melt, quench and vibrations of the glass with PET-MAD, 6 runs (87 atoms): 2,039 to 2,196 s each on 4 vCPUs (AMD EPYC).", "r²SCAN relaxation of the glass in the DFT code, 6 runs (87 atoms): 123 to 295 s each on 16 vCPUs (AMD EPYC, Intel Xeon).", "levels of the glass in the DFT code, once with HSE06 and twice with dielectric-dependent PBE0, 6 runs (87 atoms): 292 to 955 s each on 16 vCPUs (AMD EPYC, Intel Xeon).", "melt and quench of the insulator on the channel with PET-MAD, 10 runs (267 atoms): 699 to 1,889 s each on 16 vCPUs (AMD EPYC, Intel Xeon).", "r²SCAN relaxation of the stack in the DFT code, 10 runs (363 atoms): 223 to 394 s each on 16 vCPUs (AMD EPYC, Intel Xeon)."]}